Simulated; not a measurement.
{"formula": "Li3NbO4", "space_group": "P2/c", "property": "large polarons", "method": {"name": "r²SCAN, by Fröhlich's model and Feynman's solution of it, from the band masses, the Born charges and the vibrations at Γ", "program": "dft", "known_error": "In our tests on six simple semiconductors and halides, the electrons' coupling lay within 20% of the value that follows from measurements in five (listed by Devreese, arXiv:cond-mat/0004497) and was half of it in CuCl (whose measured phonon we took from memory), and holes, edges of d or f bands and compounds of Pb, Bi or Po weren't tested."}, "notes": ["Masses are in electron masses, at the polar phonons' energy from each band edge, and α is the Fröhlich coupling. The model leaves out short-range forces, which can trap a carrier whatever its α.", "Here k is in the reciprocal vectors of the cell that is given.", "The remaining notes are on the crystal's structure and ground state.", "In a wide-gap oxide of Ti, V, Nb, Ta, Mo or W, the gap in r²SCAN is typically 0 to 15% below the measured edge of absorption, by our tests."], "caution": "Some of these results are doubtful; see the notes after them.", "structure": {"cell": {"a": 5.11, "b": 6.009, "c": 5.109, "beta": 108.78}, "sites": [["Li", "2e", 0, 0.0884, 0.25], ["Li", "2e", 0, 0.6283, 0.25], ["Li", "2f", 0.5, 0.8713, 0.25], ["Nb", "2f", 0.5, 0.3416, 0.25], ["O", "4g", 0.257, 0.136, 0.0172], ["O", "4g", 0.2749, 0.3901, 0.4976]], "relaxed_in": "r²SCAN", "starting_structure": "a calculated one from the Open Quantum Materials Database"}, "values": {"electron_frohlich_coupling": 3.87, "electron_polaron_binding_meV": 336, "electron_polaron_mass_m_e": 4.8, "hole_frohlich_coupling": null, "hole_polaron_binding_meV": null, "hole_polaron_mass_m_e": null, "mean_longitudinal_polar_phonon_meV": 82}, "ground_state": {"method": "r²SCAN", "program": "dft", "energy_above_hull_meV_per_atom": 6, "magnetic_order": "none"}, "notes_on_the_results": {"notes": ["ε∞ is 3.79 and ε₀ is 20.8, and 1/ε∞ − 1/ε₀, as a mean over directions, is 0.215. The longitudinal polar modes that screen most lie between 54 and 103 meV.", "Electrons, at Γ: the conductivity mass is 1.8, and α uses ⟨√m⟩² = 1.9. Summed over the polar modes, α is 3.87, and with a mean phonon of 82 meV the length √(ħ/2mω) is 4.9 Å. The polaron is bound by 336 meV, and its mass is 4.8. So heavy a carrier, with so short a length, may really be a small polaron, which this model doesn't describe.", "Holes, at a point near k = (0.09, 0.02, −0.26): the conductivity mass is 2.3, and α uses ⟨√m⟩² = 2.9. Summed over the polar modes, α is 4.73, and with a mean phonon of 82 meV the length √(ħ/2mω) is 4.0 Å. The polaron is bound by 417 meV, and its mass is 20. With the band's anisotropy, the coupling is taken to add to the polaron's mass as α = 6.29 would in a round band. By direction and band, the masses run from about 1.1 to 10 or more, so one mass stands for them only roughly. The polaron's mass is unsure, since at so strong a coupling it rises steeply with any error in α, and the carrier may trap itself. None of these numbers for the holes counts as a value, since in r²SCAN another valley at a point near k = (0, 0.33, 0), or a flat stretch of the band, lies within 0.05 eV of their edge, and the model leaves that out.", "The remaining notes are on the crystal's structure and ground state.", "The crystal lies 6 meV per atom above another structure of this formula, a measured one (COD 2009724) in space group I-43m."]}, "run_times": {"this_property": ["r²SCAN DFPT Γ-point phonons, permittivity and Born charges with their ground state (16 atoms, 60 k-points, further k-points of its own for the field's response): 24 s on 16 vCPUs (AMD EPYC).", "r²SCAN single point with band energies, 2 runs (16 atoms, 60 k-points): 7 s (bands at 105 k-points) and 12 s (bands at 393 k-points) on 16 vCPUs (AMD EPYC).", "r²SCAN single point with band energies, 7 runs (16 atoms, 60 k-points): from 6 s (bands at 27 k-points) to 8 s (bands at 23 k-points) on 4 vCPUs (AMD EPYC), summing to 51 s.", "Together these used 15 vCPU-minutes."]}}